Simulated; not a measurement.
{"formula": "ZnSnSbAs", "space_group": "R3m", "property": "a calculation that gave no result", "of": {"calculation": "a switching path"}, "method": {"name": "a switching path, for the crystal as relaxed in r²SCAN+rVV10", "program": "The DFT code for the ground state"}, "caution": "The crystal's structure or ground state is in some doubt; see the notes after the results.", "structure": {"cell": {"a": 4.262, "c": 21.247}, "sites": [["Zn", "3a", 0, 0, 0], ["Sn", "3a", 0, 0, 0.4716], ["Sb", "3a", 0, 0, 0.8686], ["As", "3a", 0, 0, 0.3502]], "relaxed_in": "r²SCAN+rVV10", "starting_structure": "a calculated one from the Alexandria database"}, "ground_state": {"method": "r²SCAN+rVV10", "program": "dft", "energy_above_hull_meV_per_atom": 40, "magnetic_order": "none"}, "notes_on_the_results": {"notes": ["The polarisation would be the change from a reference, a non-polar structure halfway to the reversed crystal, and each one that DFT was given couldn't be relaxed, or changed too far as it relaxed. The search found only far references, which take a large shear, or a shift of over 1.2 Å for some atom or 0.56 Å as a root mean square. A real crystal may well not switch by so long a route. In r²SCAN+rVV10 the crystal's own gap is only 0.10 eV, under our limit of 0.15 eV, below which a Berry phase may not be converged.", "The remaining notes are on the crystal's structure and ground state.", "In r²SCAN+rVV10, a gap as narrow as this crystal's is often half the real one, or less."]}, "run_times": {"this_calculation": ["r²SCAN+rVV10 relaxation (4 atoms, 192 k-points, 23 steps): 55 s on 4 vCPUs (Intel Xeon).", "r²SCAN+rVV10 relaxation, 2 runs (4 atoms, 7 steps): 7 s (392 k-points) and 43 s (2,304 k-points) on 16 vCPUs.", "Together these used 17 vCPU-minutes."]}}